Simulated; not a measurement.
{"formula": "Ho2Ru3Ge5", "space_group": "Ibam", "property": "electric field gradients and quadrupole couplings", "method": {"name": "r²SCAN", "program": "our DFT code", "known_error": "In our tests on 74 crystals, 83 quadrupole couplings of various elements lay typically 10% from the measured ones, and within 25% four times in five, though small ones can be far off."}, "notes": ["The gradients are for atoms at rest. Vzz is the tensor's principal value of largest size. A coupling is the size of eQVzz/h, for the isotope's tabulated quadrupole moment Q (Stone, IAEA, INDC(NDS)-0833, 2021). A site's number counts its element's sites in the structure's order.", "In our tests on five metals of lanthanides with 4f in the core, each relaxed in both codes, our DFT code's and VASP's gradients at atoms other than the lanthanide and Pt differed by up to a quarter, and small ones and their asymmetries by more.", "Any hyperfine field from the 4f moments of Ho is left out.", "The remaining notes are on the crystal's structure and ground state.", "Ho is calculated as trivalent, with its 4f electrons held in the core, so their moment and levels are left out. Its PAW file is pslibrary's, regenerated with an added f projector that was set by agreement with VASP."], "caution": "Some of these results are doubtful; see the notes after them.", "values": {"sites": {"Ho": {"Vzz_1e21_V_per_m2": null}, "Ru1": {"Vzz_1e21_V_per_m2": 6.36, "asymmetry": 0.86, "isotope": "101Ru", "quadrupole_coupling_size_MHz": 70.8, "highest_NQR_line_MHz": 19.1}, "Ru2": {"Vzz_1e21_V_per_m2": -4.72, "asymmetry": 0.57, "isotope": "101Ru", "quadrupole_coupling_size_MHz": 52.5, "highest_NQR_line_MHz": 14.9}, "Ge1": {"Vzz_1e21_V_per_m2": -15.9, "asymmetry": 0.29, "Vzz_axis": "along b", "isotope": "73Ge", "quadrupole_coupling_size_MHz": 75.3, "highest_NQR_line_MHz": 12.5}, "Ge2": {"Vzz_1e21_V_per_m2": 11.0, "asymmetry": 0.75, "Vzz_axis": "at 71° to its shortest bond (to Ru)", "isotope": "73Ge", "quadrupole_coupling_size_MHz": 52.0, "highest_NQR_line_MHz": 8.25}, "Ge3": {"Vzz_1e21_V_per_m2": -14.4, "asymmetry": 0.56, "Vzz_axis": "at 17° to its shortest bond (to Ru)", "isotope": "73Ge", "quadrupole_coupling_size_MHz": 68.4, "highest_NQR_line_MHz": 11.1}}}, "structure": {"cell": {"a": 9.781, "b": 12.406, "c": 5.723}, "sites": [["Ho", "8j", 0.231, 0.3603, 0], ["Ru", "4a", 0, 0, 0.25], ["Ru", "8j", 0.0918, 0.6475, 0], ["Ge", "4b", 0.5, 0, 0.25], ["Ge", "8g", 0, 0.2072, 0.25], ["Ge", "8j", 0.1752, 0.0882, 0]], "relaxed_in": "r²SCAN", "starting_structure": "a calculated one from the Materials Project"}, "ground_state": {"method": "r²SCAN", "program": "our DFT code", "energy_above_hull_meV_per_atom": 0, "magnetic_order_without_4f_moments": "none"}, "notes_on_the_results": {"notes": ["In 10²¹ V/m², Vzz comes out as +7.83 (asymmetry 0.23) at Ho. That isn't given as a value, since the 4f electrons are frozen as a round shell, which leaves out their own gradient.", "By Löwdin's projections, Ge1's p orbital along the axis of Vzz holds 1.08 electrons, and the two across it 0.85 each on average; Ge2's p orbital along the axis of Vzz holds 0.81 electrons, and the two across it 0.99 each on average; Ge3's p orbital along the axis of Vzz holds 1.06 electrons, and the two across it 0.88 each on average. These counts move charge from anions to cations, so they compare only between sites with like neighbours, and to about 0.03 electron. In our tests such counts followed large changes of a gradient, but not always those of about 10%.", "At Ru1 and Ru2, a coarser mesh of k-points may change the gradient by up to a quarter, or by 0.04 × 10²¹ V/m² where it is small.", "Where the asymmetry is near 1, Vzz's sign and axis say little.", "The remaining notes are on the crystal's structure and ground state.", "Learned potentials relaxed some other structures of this formula and put them higher, and DFT didn't calculate them, so one may still be lower."]}, "run_times": {"this_property": ["Our DFT code, r²SCAN single point with electric field gradients, 2 runs (20 atoms): 22 s (288 k-points) and 28 s (576 k-points) on 16 vCPUs (AMD EPYC).", "Our DFT code, r²SCAN single point (20 atoms, 288 k-points): 29 s on 16 vCPUs (AMD EPYC).", "Together these used 21 vCPU-minutes."]}}